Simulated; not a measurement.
{"formula": "C13H16AgBrN2", "space_group": "P-1", "property": "orbital make-up of the electronic states", "method": {"name": "r²SCAN+rVV10, with Löwdin's projections of the states", "program": "our DFT code", "known_error": "In our tests on 61 crystals, our DFT code and VASP agreed within 0.05 eV on a centre and 1 point on a share nine times in ten, but another choice of orbitals often changes a share by 10 to 60% of itself, and typically moves a centre by 0.1 eV, or by 0.3 for an early metal's d and 0.7 for a metal's p."}, "notes": ["Our DFT code projects the states on free atoms' orbitals, made orthogonal by Löwdin's method, and our own script averages over energy, so counts and shares are approximate.", "A shell's centre is the mean energy of the middle 80% of its filled states, over all its element's atoms, and its marks are the means around their 10% and 90% points. Its count includes its share of the bonds, so a formally empty shell has one too.", "Energies are from the valence-band top, and states are counted down to −12 eV. A shell may have gaps between its marks, so its centre is a mean and needn't be a level. Weight in a distant band can pull a mark far out, and the centre too.", "The shares of the highest filled and the lowest empty state are means over any states that are degenerate with them. Those within 0.3 eV can differ, since a flatter band nearby can outweigh that state.", "The rest of the states lies in shells that aren't named, such as most elements' outer s, or in no orbital, as between the atoms. Most metals' empty p shells aren't projected on, so their neighbours' counts and shares take in part of that weight.", "These states are calculated without spin–orbit coupling, which would split Br 4p.", "The remaining notes are on the crystal's structure and ground state.", "r²SCAN+rVV10 puts Cu's and Ag's filled d levels too high, so such a compound's gap is typically 0.6 to 1.1 eV too narrow, and can close."], "caution": "Some of these results are doubtful; see the notes after them.", "values": {"filled_shells": {"Ag 4d": {"electrons_per_atom": 9.8, "centre_eV": -2.55, "lower_mark_eV": -4.0, "upper_mark_eV": -1.0}, "C 2p": {"electrons_per_atom": 2.9, "centre_eV": -5.13, "lower_mark_eV": -9.0, "upper_mark_eV": -1.4}, "N 2p": {"electrons_per_atom": 3.0, "centre_eV": -6.37, "lower_mark_eV": -10.8, "upper_mark_eV": -2.2}, "H 1s": {"electrons_per_atom": 0.6, "centre_eV": -5.66, "lower_mark_eV": -9.3, "upper_mark_eV": -3.4}, "Br 4p": {"electrons_per_atom": 5.6, "centre_eV": -1.74, "lower_mark_eV": -3.5, "upper_mark_eV": -0.5}}, "shares_within_0.3_eV_of_the_valence_band_top_percent": {"Br 4p": 43, "Ag 4d": 32, "C 2p": 11, "N 2p": 1, "the rest": 12}, "shares_within_0.3_eV_of_the_conduction_band_bottom_percent": {"C 2p": 78, "H 1s": 7, "N 2p": 5, "Ag 4d": 1, "the rest": 9}, "shares_of_the_highest_filled_state_percent": {"Br 4p": 43, "Ag 4d": 31, "C 2p": 12, "N 2p": 1, "the rest": 12}, "shares_of_the_lowest_empty_state_percent": {"C 2p": 79, "H 1s": 7, "N 2p": 5, "Ag 4d": 1, "the rest": 7}}, "structure": {"cell": {"a": 8.039, "b": 9.325, "c": 10.105, "alpha": 84.2, "beta": 72.64, "gamma": 67.39}, "sites": [["Ag", "2i", 0.2432, 0.0962, 0.105], ["C", "2i", 0.0008, 0.2859, 0.1916], ["C", "2i", 0.0083, 0.1288, 0.6463], ["C", "2i", 0.0157, 0.2687, 0.434], ["C", "2i", 0.0774, 0.803, 0.4577], ["C", "2i", 0.1103, 0.6267, 0.018], ["C", "2i", 0.183, 0.1275, 0.6427], ["C", "2i", 0.1877, 0.2769, 0.4298], ["C", "2i", 0.238, 0.5368, 0.6553], ["C", "2i", 0.2644, 0.8075, 0.4503], ["C", "2i", 0.2736, 0.5084, 0.7802], ["C", "2i", 0.2772, 0.0456, 0.7513], ["C", "2i", 0.2699, 0.2024, 0.5339], ["C", "2i", 0.2777, 0.3678, 0.3215], ["N", "2i", 0.0696, 0.6622, 0.6743], ["N", "2i", 0.1258, 0.6173, 0.8717], ["H", "2i", -0.0378, 0.6754, 0.0754], ["H", "2i", 0.0627, 0.9279, 0.2694], ["H", "2i", 0.1751, 0.51, 0.0543], ["H", "2i", 0.1817, 0.6996, 0.0336], ["H", "2i", 0.1794, 0.4875, 0.3183], ["H", "2i", 0.1805, 1.0145, 0.8396], ["H", "2i", 0.2791, 0.8134, 0.5533], ["H", "2i", 0.3137, 0.4793, 0.5562], ["H", "2i", 0.2829, 0.9078, 0.3916], ["H", "2i", 0.3359, 0.1161, 0.7892], ["H", "2i", 0.3786, 0.7037, 0.3968], ["H", "2i", 0.3245, 0.3173, 0.2176], ["H", "2i", 0.3862, 0.4197, 0.8133], ["H", "2i", 0.4013, 0.3713, 0.3431], ["H", "2i", 0.405, 0.2043, 0.5311], ["H", "2i", 0.3955, 0.938, 0.7101], ["Br", "2i", 0.4458, 0.8125, 0.0447]], "relaxed_in": "r²SCAN+rVV10", "starting_structure": "a measured one from the Crystallography Open Database"}, "ground_state": {"method": "r²SCAN+rVV10", "program": "our DFT code", "energy_above_hull_meV_per_atom": 172, "magnetic_order": "none"}, "notes_on_the_results": {"notes": ["What a shell has below the lowest energy that is counted, as in the 2s bands of N, O and F, is left out, so its count can be short. That limit may run through a band here, so the marks and centres of N 2p may depend on it."]}, "run_times": {"this_property": ["Our DFT code, r²SCAN+rVV10 single point with density of states (66 atoms, 36 k-points, 336-point k-mesh for the density of states): 2.4 min on 16 vCPUs (AMD EPYC)."]}}